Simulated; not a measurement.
{"formula": "Mn3CuN", "space_group": "Pm-3m", "property": "surface energy and work function", "of": {"face": "(1 1 0)", "terminations": ["MnCuN, with 2 Mn at 1.39 Å beneath it as cut", "2 Mn, with MnCuN at 1.39 Å beneath it as cut"]}, "method": {"name": "r²SCAN on a slab", "program": "dft", "known_error": "In our r²SCAN tests on four faces of Fe and Ni, work functions were 0.25 to 1.0 eV too low, and Fe's mean surface energy matched measurement; other magnets' are untested."}, "notes": ["The slab was started in the crystal's magnetic order, and no other was tried at the face.", "The surface stress is rough: in our test on one face of a metal, it went from 0.8 to 1.9 N/m with the mesh and the thickness.", "The moments are sizes, for each element's outermost atoms, however deep those lie. Each is within a sphere whose radius is about 0.4 of its atom's shortest bond, so a change in that bond at the face changes the value by that alone.", "The cut breaks 27.4 Mn–Cu (2.78 Å), 27.4 Mn–Mn (2.78 Å) and 9.1 Mn–N (1.97 Å) bonds per nm², for the two new faces together.", "The slab's two sides differ, so its energy and stress are their means, and any pair of numbers is in the order of the terminations.", "The slab is bare and stoichiometric. A learned potential (PET-OMat) chose its cut and starting positions, from which r²SCAN relaxed it, with its middle held. A reconstruction may have been missed, and no other thickness was tried.", "The remaining notes are on the crystal's structure and ground state.", "r²SCAN can give a metal moments that are too large, or that the real one lacks, and can choose the wrong order.", "r²SCAN's large moments on Mn made several metals' volumes over 5% too large in our tests."], "caution": "The crystal's structure or ground state is in some doubt; see the notes after the results.", "structure": {"cell": {"a": 3.936}, "sites": [["Mn", "3c", 0, 0.5, 0.5], ["Cu", "1a", 0, 0, 0], ["N", "1b", 0.5, 0.5, 0.5]], "relaxed_in": "r²SCAN", "starting_structure": "a calculated one from the Materials Project", "slab": {"atoms": 20, "thickness_A": 11.1, "surface_cell": {"a": 3.94, "b": 5.57, "gamma": 90.0}}}, "values": {"mean_surface_energy_J_per_m2": 1.88, "work_function_eV": [3.93, 3.97], "mean_tensile_surface_stress_averaged_over_directions_N_per_m": 1.0, "outer_atoms_move_out_from_slab_middle_A": [{"Mn": 0.08, "N": -0.02, "Cu": -0.34}, {"Mn": -0.01}], "moment_within_spheres_of_topmost_atoms_μB": [{"Mn": 3.41}, {"Mn": 3.65}], "their_moment_within_spheres_in_the_crystal_μB": [{"Mn": 3.18}, {"Mn": 3.18}]}, "ground_state": {"method": "r²SCAN", "program": "dft", "energy_above_hull_meV_per_atom": 24, "magnetic_order": "ferromagnetic", "kind_of_order_is_decided_in_this_method": false}, "notes_on_the_results": {"notes": ["Another cut of this face gives 1.79 J/m².", "The remaining notes are on the crystal's structure and ground state.", "Learned potentials relaxed some other structures of this formula and put them higher, and DFT didn't calculate them, so one may still be lower.", "The magnetic order is undecided, since the lowest states are too close to rank with confidence."]}, "run_times": {"this_property": ["The learned potential PET-OMat, first guess at the structure, which DFT may not use (5 atoms): 8 s on 4 vCPUs (AMD EPYC).", "The learned potential PET-OMat, screening and relaxations of candidate slabs, 3 runs (at most 96 atoms): from 33 s (1 face) to 2.0 min (7 faces) on 16 vCPUs (AMD EPYC), summing to 3.3 min.", "r²SCAN relaxation in a fixed cell, 5 runs (spin-polarised, cell with vacuum): from 35 s (15 atoms, 100 k-points, 6 steps) to 2.3 min (50 atoms, 28 k-points, 5 steps) on 16 vCPUs (AMD EPYC), summing to 6.4 min.", "r²SCAN single point, 6 runs (spin-polarised): from 28 s (15 atoms, 196 k-points, cell with vacuum) to 3.3 min (50 atoms, 60 k-points, cell with vacuum) on 16 vCPUs (AMD EPYC), summing to 8.1 min.", "r²SCAN single point, 3 runs (5 atoms, spin-polarised): from 27 s (3,332 k-points) to 73 s (3,360 k-points) on 4 vCPUs (AMD EPYC), summing to 2.8 min.", "Together these used 4.9 vCPU-hours.", "These runs were for 5 cuts of its faces together."]}}